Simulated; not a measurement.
{"formula": "Rb5UTe5", "space_group": "C2/m", "property": "refractive index and optical absorption", "method": {"name": "r²SCAN+rVV10 by independent particles, moved to HSE06's gap, without excitons, local fields, phonons or spin–orbit coupling", "program": "dft", "known_error": "We have no test on magnets, and in our tests on 54 other crystals with direct gaps over 1.2 eV, it missed the refractive index measured below the gap by 3% on average."}, "notes": ["Spin–orbit coupling, which is left out, splits a partly filled f shell, and may change the gap and this spectrum markedly.", "The onsets share the error of HSE06's gap. We have no test on such magnets, and in our tests on four magnetic dioxides of actinides HSE06 missed the measured gap by 0.3 eV on average.", "The remaining notes are on the crystal's structure and ground state.", "A partly filled 5f shell has several states in r²SCAN, and a calculation can end in one that is up to 0.1 eV per atom above the lowest, with another gap and another ranking of the magnetic orders.", "The ground state's moments on uranium are the spins alone, without the orbital moments that spin–orbit coupling brings. The real moments on uranium, and their order, may be quite different, or they may vanish.", "With moments on an open 5f shell, the gap in r²SCAN+rVV10 was typically one to two thirds of HSE06's in our tests, both without spin–orbit coupling, which may narrow them.", "r²SCAN+rVV10 can choose the wrong magnetic order, or give one to a crystal that really has none."], "caution": "Some of these results are doubtful; see the notes after them.", "structure": {"cell": {"a": 16.601, "b": 6.69, "c": 9.735, "beta": 110.41}, "sites": [["Rb", "2a", 0, 0, 0], ["Rb", "4i", 0.2983, 0, 0.1917], ["Rb", "4i", 0.3293, 0, 0.6701], ["U", "2c", 0, 0, 0.5], ["Te", "2d", 0, 0.5, 0.5], ["Te", "4i", 0.1339, 0, 0.3649], ["Te", "4i", 0.1394, 0, 0.797]], "relaxed_in": "r²SCAN+rVV10", "starting_structure": "a calculated one from the Alexandria database"}, "values": {"refractive_index_at_long_wavelengths": 2.39, "electronic_permittivity": 5.71, "refractive_index_at_589_nm": 2.29, "refractive_index_at_589_nm_by_polarisation": {"nearly perpendicular to the ac plane": 2.01, "at 14° from c": 2.34, "at 31° from a": 2.49}, "birefringence_at_long_wavelengths": 0.206, "birefringence_at_589_nm": 0.479, "abbe_number": null, "onset_of_direct_absorption_at_1_per_μm_eV": 1.16, "onset_above_band_gap_eV": 0.07, "onset_of_direct_absorption_at_10_per_μm_eV": 1.33, "direct_absorption_at_589_nm_per_μm": 9.6, "efficiency_of_an_ideal_solar_cell_0.5_μm_thick_by_direct_absorption_percent": 30.3}, "ground_state": {"method": "r²SCAN+rVV10", "program": "dft", "energy_above_hull_meV_per_atom": 101, "magnetic_order": "antiferromagnetic"}, "notes_on_the_results": {"notes": ["Every transition is moved up by 0.41 eV, which makes the least direct gap 1.09 eV, as in HSE06. That is also its band gap, to within 0.02 eV.", "The transition across r²SCAN+rVV10's least direct gap is forbidden or nearly so: its Kane energy 2|p|²/m is under 0.01 eV. The first transition at that point whose mean Kane energy is 1 eV or more lies 2.50 eV higher.", "Some polarisation reaches 1 per μm at 1.13 eV, and at 1.22 eV all of them do, a spread of 0.09 eV. The first polarisation lies at 7° from c and the last at 3° from a, 74° apart.", "Up to 8 eV, the mean ε₂, smoothed by 0.1 eV, has 6 peaks, of which the lowest in energy and the most prominent are 3.5 at 1.4 eV, 3.6 at 1.9 eV, 4.9 at 3.8 eV and 4.4 at 6.4 eV.", "Light of 589 nm lies above the direct gap, so the index there is the real part of a complex one, which we haven't tested and which can change fast with the wavelength. The mean index rises by 0.0732 from 656 to 486 nm, for an Abbe number of 17.8, which doesn't count, since the crystal absorbs at or near those wavelengths.", "Sunlight (AM1.5G) offers 44.5 mA/cm² above the band gap of 1.08 eV, of which a film 500 nm thick on a mirror, with no reflection at its front, absorbs 41.7. With only the radiative loss of a perfect absorber with that gap, a film's efficiency would be 30.3%.", "In a magnet one shift for all transitions is crude, and those within an ion's own shell, which colour many such crystals, are missing. With uranium, spin–orbit coupling could lower the edge by anything from almost nothing to about 1.2 eV, and no value from this spectrum is corrected for that. If p, d or f levels of uranium and Te form a band edge, spin–orbit coupling mixes them, which can brighten a weak or forbidden transition, though not one that parity forbids, and can shrink the spread between polarisations. r²SCAN+rVV10 misplaces the f levels of uranium, so the transitions from or to them are unreliable.", "The remaining notes are on the crystal's structure and ground state.", "The ground state's band edges weren't searched for again with spin–orbit coupling, so its gap with that may be too wide."]}, "run_times": {"this_property": ["HSE06 single point with band energies, 2 runs (22 atoms, 8 k-points, bands at 7 k-points, spin-polarised): 53 to 63 min each on 32 vCPUs (Intel Xeon).", "PBEsol+U single point, 4 runs (22 atoms, 4 k-points, spin-polarised): 43 s to 8.8 min each on 4 vCPUs (Intel Xeon), summing to 12 min.", "PBEsol+U search for the lowest filling of the orbitals (22 atoms, 4 k-points, spin-polarised, light settings): 2.0 min on 4 vCPUs (Intel Xeon).", "r²SCAN+rVV10 single point with independent-particle optics, 2 runs (22 atoms, 50 k-points, spin-polarised): 8.0 min (1 k-point for the optics, 65 empty bands) and 1.7 h (189 empty bands, k·p interpolation between the k-points) on 16 vCPUs (Intel Xeon).", "Together these used 91 vCPU-hours."]}}